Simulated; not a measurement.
{"formula": "Hf4CoAg", "space_group": "P4/mmm", "property": "electric field gradients and quadrupole couplings", "method": {"name": "r²SCAN", "program": "dft", "known_error": "In our tests on 74 crystals, none a known magnet or with a U, 83 quadrupole couplings lay typically 10% from the measured ones, but small ones can be far off, and in four salts with nearly degenerate d orbitals Fe's Mössbauer splittings were mostly 1.6 to 3 times too large."}, "notes": ["The gradients are for atoms at rest. Vzz is the tensor's principal value of largest size. A coupling is the size of eQVzz/h, for the isotope's tabulated quadrupole moment Q (Stone, IAEA, INDC(NDS)-0833, 2021). A site's number counts its element's sites in the structure's order.", "Spin–orbit coupling is left out, which can move the gradients at and beside Hf. In our tests it moved some heavy elements' by next to nothing, and Bi's in Bi₂Se₃ by over half.", "The gradients are those of the magnetic state, whose order, uneven filling of the orbitals or slight distortion can give a site a gradient or an asymmetry that the structure's symmetry forbids. Where it makes a site's atoms differ, the largest is given. An NQR line leaves out the hyperfine field of that order, which would split it.", "The remaining notes are on the crystal's structure and ground state.", "r²SCAN puts the magnetic metals Cr, Fe and Co too low in energy beside many of their compounds, so one that has been made can seem unstable, most of all where that element is among its competing phases.", "r²SCAN can give a metal moments that are too large, or that the real one lacks, and can choose the wrong order."], "caution": "Some of these results are doubtful; see the notes after them.", "values": {"sites": {"Hf1": {"Vzz_1e21_V_per_m2": 5.81, "asymmetry": 0.0, "isotope": "177Hf", "quadrupole_coupling_size_MHz": 474, "highest_NQR_line_MHz": 102}, "Hf2": {"Vzz_1e21_V_per_m2": 1.57, "asymmetry": 0.0, "isotope": "177Hf", "quadrupole_coupling_size_MHz": 128, "highest_NQR_line_MHz": 27.4}, "Co": {"Vzz_1e21_V_per_m2": -1.52, "asymmetry": 0.0, "Vzz_axis": "along c", "isotope": "59Co", "quadrupole_coupling_size_MHz": 15.5, "highest_NQR_line_MHz": 3.32}, "Ag": {"Vzz_1e21_V_per_m2": -5.8, "asymmetry": 0.0}}}, "structure": {"cell": {"a": 3.176, "c": 11.377}, "sites": [["Hf", "2g", 0, 0, 0.3241], ["Hf", "2h", 0.5, 0.5, 0.1413], ["Co", "1a", 0, 0, 0], ["Ag", "1d", 0.5, 0.5, 0.5]], "relaxed_in": "r²SCAN", "starting_structure": "a calculated one, made by putting other elements into a structure from the Materials Project or the Crystallography Open Database and relaxing it with the learned potential PET-OMat"}, "ground_state": {"method": "r²SCAN", "program": "dft", "energy_above_hull_meV_per_atom": 22, "magnetic_order": "antiferromagnetic", "kind_of_order_is_decided_in_this_method": false}, "notes_on_the_results": {"notes": ["At Co, a coarser mesh of k-points changes the gradient by 6%.", "By Löwdin's projections, Co's d orbitals hold 7.80 electrons, and dxy + dx²−y² − (dxz + dyz)/2 − dz² is +0.01, with z along the axis of Vzz. These counts move charge from anions to cations, so they compare only between sites with like neighbours, and to about 0.03 electron. A positive imbalance makes Vzz more positive, but uneven p orbitals, which aren't counted, often outweigh it.", "At Hf1, Hf2 and Ag, a coarser mesh of k-points may change the gradient by up to a quarter, or by 0.04 × 10²¹ V/m² where it is small.", "The remaining notes are on the crystal's structure and ground state.", "The magnetic order is undecided, since the lowest states are too close to rank with confidence."]}, "run_times": {"this_property": ["r²SCAN single point with electric field gradients, 2 runs (12 atoms, spin-polarised): 39 s (484 k-points) and 61 s (784 k-points) on 16 vCPUs (AMD EPYC).", "r²SCAN single point (12 atoms, 484 k-points, spin-polarised): 42 s on 16 vCPUs (AMD EPYC).", "Together these used 38 vCPU-minutes."]}}